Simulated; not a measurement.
{"formula": "AgAuAl2Te4", "space_group": "I-42m", "property": "orbital make-up of the electronic states", "method": {"name": "r²SCAN+rVV10, with Löwdin's projections of the states", "program": "our DFT code", "known_error": "In our tests on 61 crystals, our DFT code and VASP agreed within 0.05 eV on a centre and 1 point on a share nine times in ten, but another choice of orbitals often changes a share by 10 to 60% of itself, and typically moves a centre by 0.1 eV, or by 0.3 for an early metal's d and 0.7 for a metal's p."}, "notes": ["Our DFT code projects the states on free atoms' orbitals, made orthogonal by Löwdin's method, and our own script averages over energy, so counts and shares are approximate.", "A shell's centre is the mean energy of the middle 80% of its filled states, over all its element's atoms, and its marks are the means around their 10% and 90% points. Its count includes its share of the bonds, so a formally empty shell has one too.", "Energies are from the valence-band top, and states are counted down to −12 eV, or −17 for Al 3p, Te 5s and Te 5p. A shell may have gaps between its marks, so its centre is a mean and needn't be a level. Weight in a distant band can pull a mark far out, and the centre too.", "The shares of the highest filled and the lowest empty state are means over any states that are degenerate with them. Those within 0.3 eV can differ, since a flatter band nearby can outweigh that state.", "These states are calculated without spin–orbit coupling, which would split Au 5d and Te 5p.", "The remaining notes are on the crystal's structure and ground state.", "r²SCAN+rVV10 puts Cu's and Ag's filled d levels too high, so such a compound's gap is typically 0.6 to 1.1 eV too narrow, and can close.", "With spin–orbit coupling a gap in r²SCAN+rVV10 is usually too narrow, so it needn't be nearer the real one than the gap without."], "caution": "Some of these results are doubtful; see the notes after them.", "values": {"filled_shells": {"Ag 4d": {"electrons_per_atom": 9.9, "centre_eV": -4.18, "lower_mark_eV": -4.9, "upper_mark_eV": -2.4}, "Au 5d": {"electrons_per_atom": 9.8, "centre_eV": -3.81, "lower_mark_eV": -4.9, "upper_mark_eV": -1.6}, "Al 3p": {"electrons_per_atom": 1.8, "centre_eV": null, "lower_mark_eV": null, "upper_mark_eV": -2.1}, "Te 5s": {"electrons_per_atom": 1.7, "centre_eV": -11.85, "lower_mark_eV": -12.4, "upper_mark_eV": -8.1}, "Te 5p": {"electrons_per_atom": 4.5, "centre_eV": -3.27, "lower_mark_eV": -5.8, "upper_mark_eV": -0.8}}, "shares_within_0.3_eV_of_the_valence_band_top_percent": {"Te 5p": 75, "Au 5d": 13, "Ag 4d": 7, "Al 3p": 1, "the rest": 3}, "shares_within_0.3_eV_of_the_conduction_band_bottom_percent": {"Te 5s": 21, "Te 5p": 19, "Al 3p": 1, "Au 5d": 1, "Ag 4d": 1, "the rest": 57}, "shares_of_the_highest_filled_state_percent": {"Te 5p": 77, "Au 5d": 13, "Ag 4d": 7, "the rest": 3}, "shares_of_the_lowest_empty_state_percent": {"Te 5s": 26, "Te 5p": 10, "Au 5d": 1, "the rest": 63}}, "structure": {"cell": {"a": 6.105, "c": 12.846}, "sites": [["Ag", "2a", 0, 0, 0], ["Au", "2b", 0, 0, 0.5], ["Al", "4d", 0, 0.5, 0.25], ["Te", "8i", 0.2482, 0.2482, 0.3694]], "relaxed_in": "r²SCAN+rVV10", "starting_structure": "a calculated one from the Alexandria database"}, "ground_state": {"method": "r²SCAN+rVV10", "program": "our DFT code", "energy_above_hull_meV_per_atom": 53, "magnetic_order": "none"}, "notes_on_the_results": {"notes": ["Part of Al 3p lies far down, among the s bands, which pull its lower mark down to −11.9 eV, and can pull its centre too, which comes out at −5.38 eV, so neither is given as a value.", "The rest of the states lies in shells that aren't named, such as most elements' outer s, or in no orbital, as between the atoms. At the conduction-band bottom it is so large that the named shells are a poor description. Most metals' empty p shells aren't projected on, so their neighbours' counts and shares take in part of that weight."]}, "run_times": {"this_property": ["Our DFT code, r²SCAN+rVV10 single point with density of states (8 atoms, 6×6×6 k-mesh, 10×10×10 k-mesh for the density of states): 24 s on 16 vCPUs (AMD EPYC)."]}}